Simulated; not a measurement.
{"formula": "BaYBSe4", "space_group": "P2_1/m", "property": "orbital make-up of the electronic states", "method": {"name": "r²SCAN+rVV10, with Löwdin's projections of the states", "program": "our DFT code", "known_error": "In our tests on 61 crystals, our DFT code and VASP agreed within 0.05 eV on a centre and 1 point on a share nine times in ten, but another choice of orbitals often changes a share by 10 to 60% of itself, and typically moves a centre by 0.1 eV, or by 0.3 for an early metal's d and 0.7 for a metal's p."}, "notes": ["Our DFT code projects the states on free atoms' orbitals, made orthogonal by Löwdin's method, and our own script averages over energy, so counts and shares are approximate.", "A shell's centre is the mean energy of the middle 80% of its filled states, over all its element's atoms, and its marks are the means around their 10% and 90% points. Its count includes its share of the bonds, so a formally empty shell has one too.", "Energies are from the valence-band top, and states are counted down to −17 eV. A shell may have gaps between its marks, so its centre is a mean and needn't be a level. Weight in a distant band can pull a mark far out, and the centre too.", "The shares of the highest filled and the lowest empty state are means over any states that are degenerate with them. Those within 0.3 eV can differ, since a flatter band nearby can outweigh that state.", "The rest of the states lies in shells that aren't named, such as most elements' outer s, or in no orbital, as between the atoms. Most metals' empty p shells aren't projected on, so their neighbours' counts and shares take in part of that weight.", "The empty d shell of Ba is projected on for the shares, and not for the counts.", "The d shells of Ba and Y are wide enough to take in part of the neighbours' states, so their weight in the filled states can be too high.", "These states are calculated without spin–orbit coupling, which would split Ba 5p and Se 4p.", "The remaining notes are on the crystal's structure and ground state.", "The gap in r²SCAN+rVV10 is typically 20 to 30% too narrow, by our tests."], "values": {"filled_shells": {"Ba 5p": {"electrons_per_atom": 6.0, "centre_eV": -13.1, "lower_mark_eV": -13.7, "upper_mark_eV": -12.3}, "Y 4d": {"electrons_per_atom": 1.7, "centre_eV": null, "lower_mark_eV": null, "upper_mark_eV": -1.2}, "B 2p": {"electrons_per_atom": 2.3, "centre_eV": null, "lower_mark_eV": null, "upper_mark_eV": -2.5}, "Se 4p": {"electrons_per_atom": 4.7, "centre_eV": -2.54, "lower_mark_eV": -5.2, "upper_mark_eV": -1.0}}, "shares_within_0.3_eV_of_the_valence_band_top_percent": {"Se 4p": 94, "B 2p": 2, "Y 4d": 1, "Ba 5d": 1, "the rest": 2}, "shares_within_0.3_eV_of_the_conduction_band_bottom_percent": {"Y 4d": 55, "Ba 5d": 25, "Se 4p": 9, "B 2p": 1, "the rest": 11}, "shares_of_the_highest_filled_state_percent": {"Se 4p": 95, "B 2p": 2, "Y 4d": 1, "the rest": 1}, "shares_of_the_lowest_empty_state_percent": {"Y 4d": 54, "Ba 5d": 28, "Se 4p": 8, "the rest": 10}}, "structure": {"cell": {"a": 6.417, "b": 6.679, "c": 8.591, "beta": 108.42}, "sites": [["Ba", "2e", 0.2257, 0.25, 0.4299], ["Y", "2e", 0.2665, 0.25, 0.9454], ["B", "2e", 0.7088, 0.25, 0.8159], ["Se", "2e", 0.8938, 0.25, 0.6529], ["Se", "2e", 0.8988, 0.25, 0.061], ["Se", "4f", 0.4964, 0.5043, 0.2262]], "relaxed_in": "r²SCAN+rVV10", "starting_structure": "a calculated one from the Alexandria database"}, "ground_state": {"method": "r²SCAN+rVV10", "program": "our DFT code", "energy_above_hull_meV_per_atom": 39, "magnetic_order": "none"}, "notes_on_the_results": {"notes": ["Part of Y 4d lies far down, among the s bands, which pull its lower mark down to −11.9 eV, and can pull its centre too, which comes out at −3.40 eV, so neither is given as a value.", "Part of B 2p lies far down, among the s bands, which pull its lower mark down to −13.0 eV, and can pull its centre too, which comes out at −6.31 eV, so neither is given as a value.", "The highest energy at which Ba 5p holds most of the states is −12.88 eV, with no empty range between that and the next filled states."]}, "run_times": {"this_property": ["Our DFT code, r²SCAN+rVV10 single point with density of states, 2 runs (14 atoms, 48 k-points, 567-point k-mesh for the density of states): 39 s each on 16 vCPUs (AMD EPYC).", "Of these, the runs added for the analysis of the shells (methods run: r²SCAN+rVV10) used 10 vCPU-minutes.", "Of these, the runs added for the analysis of the band edges (methods run: r²SCAN+rVV10) used 10 vCPU-minutes.", "A calculation may also rest on runs that weren't added for it."]}}